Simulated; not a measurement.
{"formula": "Rh2SbO6", "space_group": "P4_2/mnm", "property": "orbital make-up of the electronic states", "method": {"name": "r²SCAN, with Löwdin's projections of the states", "program": "our DFT code", "known_error": "In our tests on 61 crystals, our DFT code and VASP agreed within 0.05 eV on a centre and 1 point on a share nine times in ten, but another choice of orbitals often changes a share by 10 to 60% of itself, and typically moves a centre by 0.1 eV, or by 0.3 for an early metal's d and 0.7 for a metal's p."}, "notes": ["Our DFT code projects the states on free atoms' orbitals, made orthogonal by Löwdin's method, and our own script averages over energy, so counts and shares are approximate.", "A shell's centre is the mean energy of the middle 80% of its filled states, over all its element's atoms, and its marks are the means around their 10% and 90% points. Its count includes its share of the bonds, so a formally empty shell has one too.", "What a shell has below the lowest energy that is counted, as in the 2s bands of N, O and F, is left out, so its count can be short.", "Energies are from the Fermi level, and states are counted down to −12 eV, or −17 for Sb 5s. A shell may have gaps between its marks, so its centre is a mean and needn't be a level. Weight in a distant band can pull a mark far out, and the centre too.", "Densities of states are of both spins, and are converged to about 5%, except beside narrow peaks and in dips. Those at the Fermi level are averaged over about 0.1 eV, so beside a steep edge they take in its tail.", "The rest of the states lies in shells that aren't named, such as most elements' outer s, or in no orbital, as between the atoms. Most metals' empty p shells aren't projected on, so their neighbours' counts and shares take in part of that weight.", "These states are calculated without spin–orbit coupling, which would split Sb 5p.", "The remaining notes are on the crystal's structure and ground state.", "Without a U, r²SCAN can turn an insulating oxide or halide with moments into a metal.", "r²SCAN can give a metal moments that are too large, or that the real one lacks, and can choose the wrong order."], "values": {"filled_shells": {"Rh 4d": {"electrons_per_atom": 7.1, "centre_eV": -3.13, "lower_mark_eV": -7.0, "upper_mark_eV": -0.6}, "Sb 5s": {"electrons_per_atom": 0.7, "centre_eV": -9.43, "lower_mark_eV": -10.3, "upper_mark_eV": -3.6}, "Sb 5p": {"electrons_per_atom": 1.0, "centre_eV": -6.47, "lower_mark_eV": -8.0, "upper_mark_eV": -2.7}, "O 2p": {"electrons_per_atom": 4.9, "centre_eV": -4.54, "lower_mark_eV": -7.6, "upper_mark_eV": -1.6}}, "states_at_the_fermi_level_per_eV_per_atom": 0.21, "mean_states_per_eV_per_atom_in_ranges_from_the_fermi_level": {"−1.5 to 0 eV": 0.6, "−0.3 to 0 eV": 0.5, "0 to 0.3 eV": 0.22, "0 to 1.5 eV": 0.15}, "shares_at_the_fermi_level_percent": {"Rh 4d": 56, "O 2p": 41, "Sb 5p": 1, "the rest": 2}, "states_at_the_fermi_level_per_eV_per_atom_of_its_element": {"Rh 4d": 0.52, "Sb 5s": 0.002, "Sb 5p": 0.017, "O 2p": 0.13}}, "structure": {"cell": {"a": 4.571, "c": 9.368}, "sites": [["Rh", "4e", 0, 0, 0.3322], ["Sb", "2a", 0, 0, 0], ["O", "4f", 0.3071, 0.3071, 0], ["O", "8j", 0.3063, 0.3063, 0.3341]], "relaxed_in": "r²SCAN", "starting_structure": "a calculated one from the Alexandria database"}, "ground_state": {"method": "r²SCAN", "program": "our DFT code", "energy_above_hull_meV_per_atom": 6, "magnetic_order": "ferromagnetic"}, "notes_on_the_results": {"notes": ["Within 1.5 eV of the Fermi level the density of states, per eV and atom and averaged over about 0.1 eV, is highest (1.07) at −1.40 eV. It stays above half of that from −1.88 to −1.07 eV, which reaches beyond those 1.5 eV. Unaveraged, it is under 0.002, as in a gap or a very light band, from about +0.54 to +0.84 eV."]}, "run_times": {"this_property": ["Our DFT code, r²SCAN single point with density of states (18 atoms, 256 k-points, 1,575-point k-mesh for the density of states, spin-polarised): 47 s on 16 vCPUs (AMD EPYC)."]}}